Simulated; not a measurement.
{"material": "amorphous SiO₂/largely crystalline HfO₂ with an oxide layer of 75% Ba and 25% W", "family": "dipole layers between amorphous silica and largely crystalline hafnia", "design": {"dopant": "W", "codopant": "Ba", "share": 75}, "added_cations_1e14_per_cm2": {"Ba": 5.44, "W": 1.81}, "method": "Learned potentials made this structure. NEP89 quenched the two films, and PET-MAD relaxed them, and then, with every mass set to 25 u, melted the middle of the stack at 5000 K, held it at 3200 K for 4.5 ps, cooled it to 1400 K in 9 ps and then to 100 K, and relaxed it. r²SCAN at 500 eV (PAW, Γ point, dipole correction) then relaxed it for up to 12 steps, towards 0.12 eV/Å. Atoms tagged 0 stayed where the potentials put them, and those tagged 2 moved as one body. The undoped stacks' and crystalline oxides' values were calculated beforehand in the DFT code, with the same PAW files. A threshold shift is the vacuum step of a blank, which is the same stack with a layer of HfO₂, less this stack's.", "check_against_measurements": "This method missed its check: for six elements, differences between mean shifts were 0.32 V off, where 0.25 was allowed and predicting no change gives 0.44. That supports a large change's direction, and not its size. The other quantities are unchecked. No measured shift was compared for Ba. No measured shift was compared for W.", "limits": "There is no silicon channel, gate metal or fixed charge, and the layer was put at the interface by hand. The potentials have no explicit long-range electrostatics. PET-MAD's energies favour large dipoles more than r²SCAN's do, so it probably exaggerates differences between layers. The slab's free faces can set its gap. The melt's height is fixed by an assumed volume for each oxide, which the added thickness mostly repeats.", "note": "This is one small glass. Its step scatters from glass to glass by 0.6 to 1.2 V, depending on the layer, so only the mean of many is a prediction. A state's shares are as the DFT code divides it among the atoms, and another division would give other shares.", "zero_of_the_shifts": "The blank only adds HfO₂ to HfO₂, which should shift nothing, yet its vacuum step lies 0.26 ± 0.05 V from that of the stack with no layer, for an unknown cause. So the zero of these shifts is unsure by about that much, and those from the blank were mostly more negative than the measured ones.", "threshold_shift_of_all_cells_V": {"mean": -1.109, "standard_error": 0.077, "cells": 126, "mean_from_the_stack_with_no_layer": -0.844}, "r2SCAN": {"vacuum_step_hafnia_less_silica_eV": -0.18, "slab_gap_eV": 2.835, "highest_filled_state_shares": {"Si": 0.0, "O": 0.93, "Hf": 0.07, "W": 0.0, "Ba": 0.0}, "lowest_empty_state_shares": {"Si": 0.01, "O": 0.4, "Hf": 0.05, "W": 0.54, "Ba": 0.01}, "threshold_shift_V": -1.446, "largest_force_left_eV_per_angstrom": 2.31, "dopants": {"Ba": {"effective_coordination_number": 5.34, "oxygen_bond_angstrom": 2.677, "share_of_its_oxygens_on_Si": 0.29, "share_of_its_oxygens_on_Hf": 0.58}, "W": {"effective_coordination_number": 4.42, "oxygen_bond_angstrom": 1.831, "share_of_its_oxygens_on_Si": 0.1, "share_of_its_oxygens_on_Hf": 0.6}}, "Si_O_Si_bridges": 45, "oxygens_on_one_Si": 6, "O_O_bonds": 0}, "structure_from_the_learned_potentials": {"cell_angstrom": [10.5, 10.5, 30.0], "elements": "Si Si O O Si O O Si O Si Si Si O O O O Si Si O O O O Si O O O O O Si O Si O O O O O Si O Si O Si O O O O O O O O O Si O Si Si Si Si O Si O O O O O Si Si O O O O O O Si O O O O O O Hf O O O O O Hf O O Hf O Hf O O Hf O O O Hf Hf O Hf Hf O O Hf O O O O Hf Hf O Hf Hf Hf O O O O Hf O O O O O O O Hf O Hf Hf O O Hf O O O O Hf Hf Hf O Hf O O O W O O O O O Ba O O O O Ba O Ba Ba Ba O Ba W", "tags": "10011110111001011101001010100101101010011100011111101000111000010011101011221221211222222111112112122221121222212121111222111111212221212121112211111111111111111111", "positions_angstrom": [[8.481, 4.412, 13.742], [10.06, 7.42, 6.3], [2.42, 7.739, 7.439], [3.822, 8.15, 9.743], [7.21, 0.261, 14.295], [0.783, 3.416, 9.523], [4.665, 6.242, 11.36], [6.4, 3.985, 6.847], [5.596, 10.193, 10.679], [2.056, 0.514, 12.245], [8.432, 1.872, 12.096], [7.18, 6.887, 5.994], [9.618, 8.591, 7.352], [1.291, 9.546, 12.366], [2.889, 2.609, 8.363], [0.884, 9.193, 9.811], [10.109, 3.435, 10.582], [7.677, 4.626, 9.587], [6.654, 5.325, 5.904], [10.407, 4.862, 11.344], [2.307, 5.9, 5.643], [6.117, 7.909, 5.264], [4.955, 4.631, 11.206], [0.992, 3.598, 6.837], [3.92, 4.135, 10.072], [8.722, 7.001, 5.435], [10.079, 7.56, 11.457], [6.251, 1.048, 8.411], [8.091, 9.01, 7.717], [6.385, 4.457, 10.506], [3.432, 8.661, 8.289], [1.928, 0.9, 10.633], [1.557, 1.544, 13.33], [0.709, 1.144, 8.284], [8.699, 3.43, 9.879], [4.889, 4.062, 7.416], [9.336, 6.127, 11.427], [2.571, 5.163, 8.118], [4.986, 8.916, 5.889], [2.129, 7.269, 11.411], [1.554, 0.103, 9.258], [7.655, 9.85, 15.481], [0.806, 8.001, 5.396], [0.138, 6.085, 7.061], [6.625, 2.439, 6.266], [6.043, 10.116, 13.347], [7.601, 1.232, 10.843], [8.538, 5.823, 12.79], [3.692, 0.434, 12.424], [8.412, 6.008, 10.075], [3.718, 7.516, 11.192], [2.778, 10.134, 8.282], [0.939, 8.412, 11.256], [1.266, 2.675, 8.172], [3.678, 4.028, 8.483], [6.469, 0.862, 6.786], [4.657, 4.076, 12.654], [4.958, 9.999, 12.157], [7.879, 3.281, 12.657], [7.447, 4.266, 8.046], [7.717, 10.283, 6.73], [4.834, 8.659, 7.495], [3.55, 8.438, 5.202], [6.82, 0.288, 9.771], [1.484, 5.181, 6.892], [7.299, 7.582, 7.48], [9.985, 2.175, 11.598], [7.783, 9.574, 9.224], [8.407, 0.809, 13.33], [5.354, 0.035, 5.861], [4.376, 8.477, 12.326], [2.321, 7.546, 5.824], [10.252, 6.41, 16.137], [7.961, 9.605, 19.046], [3.673, 4.313, 24.747], [6.118, 7.807, 24.795], [2.79, 9.554, 19.055], [6.438, 6.055, 22.982], [7.555, 0.807, 23.262], [1.596, 4.633, 17.187], [3.717, 6.052, 22.786], [5.485, 4.001, 16.533], [2.539, 7.95, 21.161], [8.972, 9.555, 22.786], [7.556, 4.306, 23.268], [8.926, 7.807, 24.743], [3.672, 0.808, 24.738], [2.307, 7.804, 23.264], [6.114, 0.802, 24.787], [6.63, 7.649, 19.342], [0.663, 0.348, 17.489], [2.152, 2.332, 19.234], [4.05, 9.538, 20.69], [0.493, 6.161, 19.527], [8.92, 0.809, 24.739], [8.398, 6.58, 18.941], [4.346, 5.75, 20.815], [10.22, 6.055, 24.372], [3.34, 6.513, 19.041], [2.307, 4.306, 23.269], [4.972, 9.553, 24.366], [6.437, 2.557, 22.98], [1.192, 9.556, 22.984], [1.261, 4.177, 19.376], [5.399, 1.192, 17.513], [6.117, 4.302, 24.798], [1.673, 7.795, 17.175], [8.966, 2.56, 22.786], [4.969, 6.054, 24.374], [2.304, 0.807, 23.267], [3.716, 2.563, 22.788], [1.726, 7.714, 19.358], [7.558, 7.805, 23.268], [9.007, 2.705, 20.425], [1.188, 6.054, 22.977], [7.607, 2.365, 18.938], [2.536, 4.392, 21.097], [8.089, 7.822, 21.123], [1.302, 0.523, 19.336], [8.924, 4.313, 24.744], [3.72, 9.553, 22.782], [1.187, 2.556, 22.977], [2.59, 0.665, 21.154], [5.135, 4.044, 21.297], [7.926, 4.39, 21.045], [0.186, 9.026, 19.697], [4.646, 5.538, 17.824], [3.627, 6.349, 16.252], [10.219, 9.554, 24.373], [3.844, 2.698, 20.627], [0.868, 7.803, 24.794], [0.863, 0.807, 24.796], [4.969, 2.555, 24.373], [10.409, 4.174, 20.923], [0.867, 4.303, 24.794], [10.096, 3.263, 18.667], [3.676, 7.806, 24.736], [6.623, 0.694, 19.326], [10.218, 2.556, 24.371], [9.193, 5.902, 20.677], [7.731, 0.775, 21.093], [9.098, 9.685, 20.715], [6.443, 9.554, 22.974], [8.966, 6.057, 22.786], [5.952, 7.192, 17.401], [5.22, 2.273, 16.128], [5.451, 9.419, 19.067], [10.191, 0.962, 20.489], [7.369, 4.811, 14.817], [5.196, 7.742, 20.911], [9.842, 3.872, 14.392], [5.401, 6.132, 14.226], [5.892, 5.767, 19.446], [5.035, 0.998, 20.499], [3.976, 4.01, 18.964], [1.852, 5.909, 14.472], [9.488, 8.83, 17.006], [6.428, 1.656, 14.909], [0.786, 2.17, 15.834], [1.994, 3.982, 12.8], [4.166, 9.012, 16.886], [3.595, 2.046, 15.557], [8.353, 4.666, 17.22], [1.532, 6.166, 16.203]]}, "structure_after_r2SCAN": {"cell_angstrom": [10.5, 10.5, 30.0], "elements": "Si Si O O Si O O Si O Si Si Si O O O O Si Si O O O O Si O O O O O Si O Si O O O O O Si O Si O Si O O O O O O O O O Si O Si Si Si Si O Si O O O O O Si Si O O O O O O Si O O O O O O Hf O O O O O Hf O O Hf O Hf O O Hf O O O Hf Hf O Hf Hf O O Hf O O O O Hf Hf O Hf Hf Hf O O O O Hf O O O O O O O Hf O Hf Hf O O Hf O O O O Hf Hf Hf O Hf O O O W O O O O O Ba O O O O Ba O Ba Ba Ba O Ba W", "tags": "10011110111001011101001010100101101010011100011111101000111000010011101011221221211222222111112112122221121222212121111222111111212221212121112211111111111111111111", "positions_angstrom": [[8.636, 4.506, 13.612], [10.06, 7.42, 6.3], [2.42, 7.739, 7.439], [3.84, 8.077, 9.71], [7.032, 0.46, 14.362], [0.758, 3.411, 9.505], [4.468, 6.161, 11.466], [6.4, 3.985, 6.847], [5.572, 10.229, 10.645], [2.043, 0.567, 12.227], [8.409, 1.941, 12.102], [7.18, 6.887, 5.994], [9.618, 8.591, 7.352], [1.247, 9.611, 12.365], [2.889, 2.609, 8.363], [0.866, 9.237, 9.792], [10.103, 3.462, 10.591], [7.704, 4.699, 9.563], [6.654, 5.325, 5.904], [10.467, 4.922, 11.272], [2.307, 5.9, 5.643], [6.117, 7.909, 5.264], [4.976, 4.614, 11.208], [0.992, 3.598, 6.837], [3.973, 4.098, 10.049], [8.722, 7.001, 5.435], [10.062, 7.643, 11.413], [6.251, 1.048, 8.411], [8.091, 9.01, 7.717], [6.397, 4.705, 10.465], [3.432, 8.661, 8.289], [1.952, 0.922, 10.606], [1.555, 1.605, 13.287], [0.709, 1.144, 8.284], [8.677, 3.478, 9.908], [4.889, 4.062, 7.416], [9.39, 6.184, 11.319], [2.571, 5.163, 8.118], [4.986, 8.916, 5.889], [2.101, 7.364, 11.404], [1.558, 0.121, 9.251], [7.521, 10.056, 15.532], [0.806, 8.001, 5.396], [0.138, 6.085, 7.061], [6.625, 2.439, 6.266], [6.024, 10.181, 13.331], [7.605, 1.233, 10.854], [8.549, 5.902, 12.646], [3.667, 0.423, 12.423], [8.526, 6.064, 9.928], [3.695, 7.522, 11.193], [2.778, 10.134, 8.282], [0.919, 8.485, 11.245], [1.266, 2.675, 8.172], [3.678, 4.028, 8.483], [6.469, 0.862, 6.786], [4.762, 3.943, 12.608], [4.961, 10.039, 12.14], [7.906, 3.395, 12.578], [7.447, 4.266, 8.046], [7.717, 10.283, 6.73], [4.834, 8.659, 7.495], [3.55, 8.438, 5.202], [6.824, 0.3, 9.778], [1.484, 5.181, 6.892], [7.299, 7.582, 7.48], [9.968, 2.173, 11.57], [7.784, 9.58, 9.22], [8.27, 0.992, 13.421], [5.354, 0.035, 5.861], [4.428, 8.498, 12.258], [2.321, 7.546, 5.824], [10.251, 6.415, 16.044], [7.984, 9.586, 18.797], [3.729, 4.324, 24.486], [6.174, 7.818, 24.534], [2.829, 9.53, 18.807], [6.494, 6.066, 22.722], [7.611, 0.818, 23.002], [1.644, 4.646, 16.932], [3.773, 6.063, 22.526], [5.549, 4.256, 16.013], [2.681, 7.809, 20.873], [9.028, 9.566, 22.525], [7.611, 4.318, 23.008], [8.982, 7.819, 24.483], [3.728, 0.819, 24.477], [2.362, 7.816, 23.004], [6.169, 0.814, 24.527], [6.609, 7.689, 18.984], [0.657, 0.332, 17.301], [2.163, 2.444, 18.959], [4.104, 9.621, 20.417], [0.42, 6.244, 19.317], [8.975, 0.82, 24.478], [8.346, 6.634, 18.675], [4.292, 5.949, 20.588], [10.276, 6.066, 24.111], [3.12, 6.059, 18.814], [2.362, 4.318, 23.008], [5.027, 9.564, 24.106], [6.493, 2.568, 22.72], [1.248, 9.567, 22.724], [1.186, 4.297, 19.188], [5.384, 1.136, 17.378], [6.173, 4.313, 24.538], [1.717, 7.821, 16.988], [9.021, 2.572, 22.526], [5.024, 6.065, 24.114], [2.359, 0.818, 23.006], [3.772, 2.574, 22.527], [1.76, 7.715, 19.102], [7.614, 7.816, 23.008], [9.018, 2.702, 20.195], [1.243, 6.066, 22.717], [7.653, 2.349, 18.7], [2.617, 4.342, 20.738], [8.123, 7.833, 20.883], [1.354, 0.581, 19.111], [8.98, 4.324, 24.484], [3.775, 9.564, 22.521], [1.242, 2.567, 22.716], [2.643, 0.649, 20.859], [5.09, 4.173, 20.859], [7.912, 4.415, 20.768], [0.273, 9.02, 19.527], [4.582, 5.41, 17.544], [3.602, 6.343, 16.03], [10.274, 9.566, 24.113], [3.948, 2.747, 20.187], [0.924, 7.814, 24.534], [0.918, 0.818, 24.535], [5.024, 2.567, 24.113], [10.399, 4.216, 20.717], [0.922, 4.314, 24.534], [10.067, 3.308, 18.443], [3.731, 7.817, 24.476], [6.646, 0.689, 19.029], [10.273, 2.567, 24.111], [9.144, 5.957, 20.428], [7.78, 0.78, 20.838], [9.125, 9.693, 20.459], [6.498, 9.565, 22.714], [9.021, 6.068, 22.525], [5.915, 7.172, 17.081], [5.02, 2.464, 16.225], [5.468, 9.429, 18.758], [10.225, 0.977, 20.217], [7.648, 4.917, 14.776], [5.268, 7.807, 20.625], [10.059, 3.959, 14.074], [5.588, 6.113, 14.186], [5.748, 5.796, 19.118], [5.104, 0.985, 20.285], [4.568, 3.324, 18.105], [1.77, 6.148, 14.233], [9.512, 8.868, 16.764], [6.112, 1.751, 14.906], [0.648, 2.259, 15.759], [2.073, 4.042, 12.832], [4.209, 9.104, 16.567], [3.404, 2.255, 15.611], [8.188, 4.633, 17.168], [1.525, 6.216, 15.988]]}, "run_times": ["melt and quench of 2 cells with the learned potential PET-MAD, 64 runs (164 atoms): 1,806 to 5,911 s each on 4 vCPUs (AMD EPYC, Intel Xeon).", "r²SCAN relaxation, 127 runs (164 atoms): 127 to 850 s each on 16 vCPUs (AMD EPYC, Intel Xeon).", "HSE06 single point, 4 runs (164 atoms): 457 to 719 s each on 16 vCPUs (AMD EPYC)."]}